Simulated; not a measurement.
{"formula": "C8H8N2S2", "space_group": "P2_1/c", "property": "band gap", "method": {"name": "HSE06, without phonons or spin–orbit coupling, but for the values that name the coupling", "program": "dft", "known_error": ""}, "structure": {"cell": {"a": 4.089, "b": 13.929, "c": 14.937, "beta": 96.92}, "sites": [["C", "4e", 0.0078, 0.1068, 0.2542], ["C", "4e", 0.0549, 0.1956, 0.7588], ["C", "4e", 0.0832, 0.7435, 0.6736], ["C", "4e", 0.1088, 0.6565, 0.1754], ["C", "4e", 0.1468, 0.1541, 0.1859], ["C", "4e", 0.1712, 0.2458, 0.6886], ["C", "4e", 0.2518, 0.6026, 0.1041], ["C", "4e", 0.2692, 0.0968, 0.1136], ["H", "4e", -0.0002, 0.5294, 0.2483], ["H", "4e", 0.0735, 0.1182, 0.7617], ["H", "4e", 0.1768, 0.7037, 0.6198], ["H", "4e", 0.1687, 0.2045, 0.0212], ["H", "4e", 0.2878, 0.2073, 0.6379], ["H", "4e", 0.3603, 0.1015, 0.9835], ["H", "4e", 0.4309, 0.5001, 0.1947], ["H", "4e", 0.4829, 0.0242, 0.5824], ["N", "4e", 0.2723, 0.1388, 0.0343], ["N", "4e", 0.3848, 0.5181, 0.1282], ["S", "4e", 0.2347, 0.6456, 0.9987], ["S", "4e", 0.4013, 0.5165, 0.6337]], "relaxed_in": "r²SCAN+rVV10", "starting_structure": "a measured one from the Crystallography Open Database"}, "values": {"band_gap_eV": 3.15, "gap_type": "direct", "valence_top_at": "Γ", "conduction_bottom_at": "Γ", "least_direct_gap_eV": 3.15, "band_gap_with_spin_orbit_eV": 3.15}, "ground_state": {"method": "r²SCAN+rVV10", "program": "dft", "energy_above_hull_meV_per_atom": 162, "band_gap_eV": 2.37, "magnetic_order": "none"}, "notes_on_the_results": {"notes": ["Spin–orbit coupling doesn't change the gap in r²SCAN on this structure, and so is taken not to change HSE06's.", "The remaining notes are on the crystal's structure and ground state.", "Its volume ends 6% smaller than in the measured structure from which it began. The calculation leaves out thermal and zero-point expansion."]}, "run_times": {"this_property": ["HSE06 single point with band energies (80 atoms, 12 k-points, bands at 6 k-points): 42 s on 32 vCPUs (Intel Xeon).", "r²SCAN single point, 2 runs (80 atoms): 9 s (12 k-points) and 31 s (48 k-points) on 16 vCPUs (Intel Xeon).", "r²SCAN single point with band energies, 2 runs (80 atoms, 12 k-points): 15 s (bands at 5 k-points) and 19 s (bands at 28 k-points) on 16 vCPUs (Intel Xeon).", "r²SCAN+SOC single point with band energies (80 atoms, 12 k-points, with a search for the band edges over many further k-points): 35 s on 16 vCPUs (Intel Xeon).", "Together these used 51 vCPU-minutes.", "Of these, the runs added for a study of the band edges with spin–orbit coupling (methods run: r²SCAN, r²SCAN+SOC) used 29 vCPU-minutes.", "A calculation may also rest on runs that weren't added for it."]}}